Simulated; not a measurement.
{"material": "hydrogenated amorphous silicon, with 10% H", "defect": "holes trapped by the film itself", "method": "These results are calculated by density functional theory, in the hybrid HSE06 unless a key names another functional. The film is modelled by 6 periodic cells, with no surface, which were chosen from 20 for a low energy, a wide gap and few dangling bonds. First learned NEP potentials quenched them from the melt at about 20 K/ps and a chosen density, with springs against gas molecules, and the learned PET-MAD-S 1.6 annealed those. r²SCAN then aged each by keeping whichever of over 100 local disturbances lowered it, and r²SCAN+rVV10 relaxed it to zero stress. Plain r²SCAN then relaxed its atoms once more. Each site is one cell, with the deepest trap that was found in it at each charge. A plane-wave PAW code relaxed each charge at fixed volume and spin, first in r²SCAN (500 eV) from distorted starts and from the neighbouring charges' structures, and then in HSE06 (450 eV) from the best of those, at Γ. Spin–orbit coupling and zero-point motion are left out. Charged cells have Kumagai and Oba's correction, and vertical levels that of Gake et al., both in our own code, with the film's dielectric constants from perturbation theory in r²SCAN, at Γ in one to three of its cells.", "known_error": "The cell's size and the search weren't tested for this film. In oxides and nitrides each moved a site's level in HSE06 by about 0.2 eV. Three of its six cells have a three-fold Si of their own, and HSE06 gaps about 0.35 eV narrower. A state with no unpaired electron may hold its pair away from any added defect.", "check_against_measurements": "Only one quantity was checked in this film. In HSE06, the U of the dangling bond that an H vacancy leaves was 0.15 eV, with a standard deviation of 0.24 over four sites, against about 0.3 from spin resonance.", "definitions": "A level is the Fermi level at which two relaxed charges are equal in energy, whatever barrier lies between them. A vertical level keeps the atoms of its first charge, and has no attraction between electron and hole. Each method's edges are its own highest filled and lowest empty levels of the same cell with nothing added. They can be tail states, and they and the film's own traps can lie on the miscoordinated atoms that a fast quench leaves. U is the level at which a charge gains an electron less that at which it loses one. A carrier counts as spread if under about half of it lies in a sphere of 15 atoms' volume. So small a cell can't hold a shallow, hydrogen-like state. A state with no unpaired electron is spin-restricted. Each method has its own state of each charge, which is the lowest that it found, except that one with a spread carrier has to be 0.7 eV lower to count. Charges that weren't tried can be lower, as the film itself can trap further carriers. A bond is any contact within 0.45 Å of the covalent radii's sum that no third atom bridges at over 80°.", "charges_tried": ["+1", "0"], "charges_left_out_as_too_large_for_the_cell": ["+2"], "sites": 6, "levels": [{"charges": "+1/0", "above_valence_edge_in_hse06_ev": {"mean": 0.19, "standard_deviation": 0.11, "sites": 6}, "below_conduction_edge_in_hse06_ev": {"mean": 1.29, "standard_deviation": 0.31, "sites": 6}, "above_valence_edge_by_site_in_hse06_ev": [0.09, 0.07, 0.11, 0.34, 0.29, 0.2], "above_valence_edge_in_r2scan_ev": {"mean": 0.05, "standard_deviation": 0.09, "sites": 6}}], "vertical_levels": [{"from_charge": "+1", "to_charge": "0", "above_valence_edge_in_hse06_ev": {"mean": 0.42, "standard_deviation": 0.19, "sites": 6}, "below_conduction_edge_in_hse06_ev": {"mean": 1.05, "standard_deviation": 0.37, "sites": 6}, "above_valence_edge_by_site_in_hse06_ev": [0.27, 0.24, 0.31, 0.68, 0.61, 0.4]}], "states_in_hse06": [{"charge": "+1", "sites_by_where_its_carriers_lie": {"bound": 6}, "sites_where_it_is_the_lowest_of_the_charges_tried_somewhere_in_the_gap": 6, "sites_by_unpaired_electrons": {"1": 6}, "sites_by_element_with_most_spin": {"Si": 6}}, {"charge": "0", "sites_where_it_is_the_lowest_of_the_charges_tried_somewhere_in_the_gap": 6, "sites_by_unpaired_electrons": {"0": 6}}], "film": {"cells": 6, "atoms_in_a_cell": {"H": 12, "Si": 108}, "atoms_of_all_its_cells_by_number_of_bonds_in_r2scan": {"H": {"1": 71, "2": 1}, "Si": {"3": 3, "4": 643, "5": 2}}, "density_in_r2scan_rvv10_g_per_cm3": 2.16, "static_dielectric_constant_in_r2scan": 13.69, "electronic_dielectric_constant_in_r2scan": 13.16, "gap_in_hse06_ev": 1.47, "gap_in_r2scan_ev": 1.1}, "run_times": ["a batch of r²SCAN relaxations, 28 runs (120 atoms): 14 to 238 s each on 16 vCPUs (AMD EPYC).", "a batch of HSE06 relaxations, 18 runs (120 atoms): 42 to 1,145 s each on 16 vCPUs (AMD EPYC).", "a batch of HSE06 single points, 6 runs (120 atoms): 35 to 47 s each on 16 vCPUs (AMD EPYC)."]}